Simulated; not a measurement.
{"material": "A free film of β (C2/m) Ga2O3 with (-201) faces, 6 layers of cations thick, in a 2×1 cell, at its crystal's own lattice, with 1 × (3 O replaced by 2 N) on each face of the cell", "series": ["A free film of β (C2/m) Ga2O3 with (-201) faces, 6 layers of cations thick, in a 2×1 cell, at its crystal's own lattice, with both faces ended alike. What changes is the ending."], "method": "Plane-wave PAW DFT in VASP 6.6.1, with static nuclei and a 600 eV cutoff, on a neutral periodic film of Ga24O30N4 with 14 Å of vacuum and a dipole correction. It was cut from the crystal's r²SCAN+rVV10 structure (indexed on a cell of 12.246, 3.042 and 5.813 Å at 90.0°, 103.8° and 90.0°), with a face of 6.084 × 7.527 Å at 78.3°. Energies are on a 2×2 k-mesh that is shifted off Γ. Levels are on a 3×2 one with Γ, which can miss a band's edge, and so are HSE06's energies, as differences from r²SCAN+rVV10's. One-shot HSE06 is HSE06's energy and levels on r²SCAN+rVV10's orbitals, without self-consistency. There is no vibrational energy, substrate or electrode. The learned potential PET-MAD, with an electrostatic term of ours, relaxed 793 arrangements of a face on 1 cut of the crystal, with the inside held, and then 48 whole films. With its steps, r²SCAN+rVV10 relaxed 5 structures, and this is the lowest that keeps the phase. The others ended +0.00, +0.12, +0.92 and +1.05 eV from it. No larger cell was searched, and no other phase unless the film fell into it. Its cations were cut only as they can be in the face's smallest cell. Every atom was free, with no symmetry. The other functionals' values are single points on that structure and on its crystal's. By our own marks, a film keeps its phase if at most a twentieth of its middle layers' bonds break, as few are new, and as vectors they lie within 0.35 Å of the crystal's on average. A bond that moves by over 1.2 Å counts as broken.", "known_errors": ["We have no measured energy for this sort of ending.", "The crystals' ionisation energies in HSE06, one-shot or self-consistent, against 9 from photoemission on oxides and GaN: 7% off on average (our mark is 10%), and 3 are too large in size; the changes between them are 71% off (mark 50%), and 24 of 27 go the right way. This missed our marks.", "A search with twice the effort, from another seed, found a lower form, by over 0.02 J/m², in 3 of 34 films with an ending or moved ions that keep their phase. The largest gain was 0.09 J/m², or 8% of their mean surface energy.", "The records give the forms so found, but a film with no such start may have missed as much.", "In PBEsol, Quantum ESPRESSO's energies for each area differ from VASP's by 1.1% on average, in 82 of our bare films.", "On average over the 11 of our bare Ga2O3 films that had both, one-shot HSE06 differs from self-consistent HSE06 by 0.3% in the energy for each area, +0.09 eV (+1.2%) in the ionisation energy and +0.02 eV (+0.5%) in the gap."], "thickness_at_the_crystal's_density_nm": 1.41, "r²SCAN+rVV10_phase": "Of the 56 bonds that its middle has as cut, it has broken 0, and it has made 0 new. As vectors they lie 0.11 Å from the crystal's. The coordination there is 4.9. So it keeps its phase.", "energies": {"about": "The film's energy over that of its crystal and the gases, for the area of its two faces, so it's their mean. The cell takes up 4 NH3 and gives off 6 H2O, as free molecules at 0 K.", "surface_energy_J_per_m2": {"r²SCAN+rVV10": 2.703, "r²SCAN": 2.438, "PBEsol": 2.076, "LDA": 2.424, "one-shot HSE06": 2.111, "spread_as_percent_of_the_main_value": 23}, "the_compound's_usual_phase": "β (C2/m)", "the_film's_energy_over_that_phase's_crystal_and_the_gases_meV_per_cation": {"r²SCAN+rVV10": 630.5, "r²SCAN": 568.7, "PBEsol": 484.4, "LDA": 565.5, "one-shot HSE06": 492.5}, "coverage": "2.23 × (3 O replaced by 2 N) per nm²", "energy_of_the_change_from_the_bare_film_eV": {"for": "each (3 O replaced by 2 N)", "r²SCAN+rVV10": 3.952, "r²SCAN": 3.802, "PBEsol": 3.253, "LDA": 3.777, "one-shot HSE06": 3.262, "methods_agree_on_the_sign": "yes"}}, "r²SCAN+rVV10_stress": {"about": "The film's stress beyond its crystal's, as the mean of its two faces. It's positive where a face would shrink, and x is along the cell's first axis.", "surface_stress_N_per_m": {"xx": -1.1, "yy": -2.08, "xy": 0.21}}, "levels_eV": {"the_top's_vacuum_over_the_bottom's": {"r²SCAN+rVV10": 0.0, "r²SCAN": 0.0, "PBEsol": 0.0, "LDA": 0.0}, "about_the_edges": "Against the vacuum beside each face. The film's own edges are its last filled and first empty levels, wherever in the film they lie. The crystal's edges are those of the bulk, placed by the mean potential at the middle layers' cations, so they leave out surface states and confinement.", "the_film's_own_edges": {"r²SCAN+rVV10": {"top": {"ionisation_energy": 6.92, "electron_affinity": 4.57}, "bottom": {"ionisation_energy": 6.91, "electron_affinity": 4.56}, "gap": 2.35}, "one-shot HSE06": {"top": {"ionisation_energy": 7.57, "electron_affinity": 4.25}, "bottom": {"ionisation_energy": 7.56, "electron_affinity": 4.25}, "gap": 3.32}}, "the_crystal's_edges": {"r²SCAN+rVV10": {"top": {"ionisation_energy": 7.55, "electron_affinity": 4.6}, "bottom": {"ionisation_energy": 7.54, "electron_affinity": 4.6}, "gap": 2.94}, "one-shot HSE06": {"top": {"ionisation_energy": 8.39, "electron_affinity": 4.27}, "bottom": {"ionisation_energy": 8.39, "electron_affinity": 4.27}, "gap": 4.12}}, "change_in_the_crystal's_ionisation_energy_from_the_bare_film_as_the_faces'_mean": {"r²SCAN+rVV10": -0.78, "one-shot HSE06": -0.78, "methods_agree_on_the_sign": "yes"}}, "r²SCAN+rVV10_structure": {"about": "Coordinations are Hoppe's effective ones, with their weighted bond lengths. An anion's charge is Bader's, with its hydrogens'. A face's anions are those down to 1.2 Å under its outer layer of cations.", "space_group_within_0.05_A": "P-1", "its_cut_leaves_two_like_faces": true, "the_crystal": {"coordination": 4.9, "bond_A": 1.931, "bader_charge_e": 1.96, "anions": ["8 O on 3 cations at 1.89 Å, -1.30 e", "4 O on 4 cations at 2.01 Å, -1.31 e"]}, "layers_of_cations_from_the_top": {"coordination": [4.3, 4.2, 4.9, 4.9, 4.2, 4.3], "bond_A": [1.922, 1.894, 1.935, 1.935, 1.894, 1.922], "bader_charge_e": [1.86, 1.84, 1.93, 1.93, 1.84, 1.86]}, "each_face's_anions_and_any_foreign_ones_inside": {"top": ["1 N on 4 cations at 1.94 Å, -1.56 e", "1 O on 2 cations at 1.78 Å, -1.22 e", "4 O on 3 cations at 1.93 Å, -1.26 e"], "bottom": ["1 N on 4 cations at 1.94 Å, -1.56 e", "1 O on 2 cations at 1.78 Å, -1.22 e", "4 O on 3 cations at 1.93 Å, -1.26 e"], "inside": ["2 N on 4 cations at 1.96 Å, -1.58 e"]}, "cell_A": [[6.084, 0.0, 0.0], [1.521, 7.371, 0.0], [0.0, 0.0, 27.8]], "fractional_positions": {"O": "0.6093 0.6540 0.7491; 0.1165 0.6146 0.7288; 0.2559 0.9701 0.7088; 0.4544 0.3160 0.7030; 0.7718 0.9709 0.7019; 0.3672 0.5396 0.6310; 0.7146 0.1933 0.6287; 0.5368 0.8681 0.6253; 0.0368 0.8526 0.6217; 0.4689 0.0909 0.5432; 0.9840 0.0889 0.5425; 0.6422 0.4353 0.5407; 0.1405 0.4335 0.5384; 0.8092 0.7564 0.5376; 0.3104 0.7613 0.5346; 0.5862 0.6476 0.4655; 0.0874 0.6525 0.4625; 0.7561 0.9754 0.4618; 0.2544 0.9737 0.4595; 0.9125 0.3201 0.4577; 0.4276 0.3182 0.4569; 0.8596 0.5561 0.3784; 0.3598 0.5405 0.3748; 0.1817 0.2155 0.3715; 0.5292 0.8694 0.3694; 0.1247 0.4376 0.2982; 0.4420 0.0924 0.2972; 0.6407 0.4381 0.2912; 0.7797 0.7938 0.2714; 0.2871 0.7541 0.2509", "Ga": "0.3302 0.7459 0.7338; 0.8232 0.7219 0.7122; 0.4776 0.0786 0.6723; 0.1712 0.4325 0.6704; 0.9970 0.0492 0.6640; 0.6319 0.4192 0.6610; 0.8120 0.7323 0.6049; 0.3192 0.7589 0.6007; 0.1946 0.2095 0.5698; 0.7007 0.1980 0.5616; 0.3717 0.5184 0.5021; 0.8682 0.5211 0.5017; 0.0284 0.8879 0.4984; 0.5251 0.8906 0.4981; 0.1959 0.2109 0.4385; 0.7019 0.1993 0.4303; 0.5773 0.6498 0.3994; 0.0846 0.6761 0.3952; 0.2645 0.9894 0.3392; 0.8994 0.3593 0.3361; 0.7252 0.9760 0.3298; 0.4189 0.3300 0.3277; 0.0732 0.6866 0.2879; 0.5662 0.6622 0.2662", "N": "0.8571 0.5555 0.6562; 0.1896 0.1996 0.6377; 0.7068 0.2090 0.3624; 0.0395 0.8531 0.3439"}}, "run_times": ["a crystal's r²SCAN+rVV10 relaxation in VASP, with steps from PET-MAD (10 atoms): 616 s on 16 vCPUs (AMD EPYC).", "a search of the faces with the learned potential PET-MAD, 5 runs (30 to 58 atoms): 102 to 493 s each on 16 vCPUs (AMD EPYC, Intel Xeon).", "a film's r²SCAN+rVV10 relaxation in VASP, with steps from PET-MAD (30 atoms): 1,160 s on 16 vCPUs (Intel Xeon).", "a film's r²SCAN+rVV10 relaxation in VASP, with steps from PET-MAD, 6 runs (58 atoms): 578 to 2,150 s each on 32 vCPUs (AMD EPYC, Intel Xeon).", "relaxations with the learned potential PET-MAD (58 atoms): 39 s on 8 vCPUs (AMD EPYC).", "a film's single points in VASP, in r²SCAN+rVV10, r²SCAN, PBEsol and the LDA, with Bader's charges by critic2 (58 atoms): 1,196 s on 32 vCPUs (AMD EPYC).", "a film's one-shot HSE06 single point in VASP, after one in r²SCAN+rVV10, 2 runs (30 to 58 atoms): 759 to 1,614 s each on 16 vCPUs (AMD EPYC).", "a crystal's single points in VASP, in r²SCAN+rVV10, r²SCAN, PBEsol and the LDA, with Bader's charges by critic2, 2 runs (10 to 20 atoms): 281 to 570 s each on 16 vCPUs (AMD EPYC, Intel Xeon).", "a crystal's one-shot HSE06 single point in VASP, after one in r²SCAN+rVV10, 3 runs (10 to 20 atoms): 211 to 609 s each on 16 vCPUs (AMD EPYC, Intel Xeon).", "a film's single points in VASP, in r²SCAN+rVV10, r²SCAN, PBEsol and the LDA, with Bader's charges by critic2 (30 atoms): 724 s on 16 vCPUs (AMD EPYC).", "a crystal's single points in VASP, in r²SCAN+rVV10, r²SCAN, PBEsol and the LDA, with Bader's charges by critic2 (10 atoms): 376 s on 8 vCPUs (Intel Xeon).", "a molecule's r²SCAN+rVV10 relaxation in VASP, and its single points in the other functionals, 2 runs (3 to 4 atoms): 344 to 457 s each on 16 vCPUs (AMD EPYC, Intel Xeon)."]}